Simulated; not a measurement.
{"formula": "Mg8Rh4B", "space_group": "Fd-3m", "property": "vacancy", "of": {"defect": "Mg vacancy", "site": ["Mg", "48f", 0.4241, 0.125, 0.125], "charge": 0}, "method": {"name": "r²SCAN supercell, relaxed in a fixed cell", "program": "dft", "known_error": "In 25 pure metals the vacancy's energy was 0.3 eV from the measured one on average and up to 1.1 eV off; no alloy or metallic compound was checked, and of magnetic compounds only two oxides, whose O vacancies were 0.3 and 0.9 eV too high."}, "notes": ["It is in a supercell of 104 atoms that repeats every 12.1 Å.", "In the compound the chemical potential of Mg is at most its element's, and wherever it is lower, the vacancy costs less by as much.", "An element's sites are numbered in the order in which the structure lists them."], "values": {"formation_energy_with_its_atom_put_in_its_element_eV": 2.06, "the_same_with_no_atom_moved_eV": 2.23, "element_as": "hcp Mg (space group P6_3/mmc)", "change_of_net_moment_muB": 0.0}, "structure": {"origin_choice": 2, "cell": {"a": 12.148}, "sites": [["Mg", "16c", 0, 0, 0], ["Mg", "48f", 0.4241, 0.125, 0.125], ["Rh", "32e", 0.2205, 0.2205, 0.2205], ["B", "8a", 0.125, 0.125, 0.125]], "relaxed_in": "r²SCAN", "starting_structure": "a calculated one from the Materials Project"}, "ground_state": {"method": "r²SCAN", "program": "dft", "energy_above_hull_meV_per_atom": 0, "magnetic_order": "none"}, "notes_on_the_results": {"notes": ["Of the sites that DFT relaxed, the cheapest is Mg2.", "Relaxing moves the nearest atoms: 4 Rh by between 0.06 Å inwards and 0.14 Å outwards; 6 Mg by 0.07 Å inwards on average.", "A learned potential (PET-OMat) gave DFT its first guesses, and found no other low minimum by pushing the atoms around this vacancy. Also relaxed: Mg1 from its first guess, 0.04 eV higher (its largest move is Mg's 0.15 Å); Mg1 from a pushed guess, 0.29 eV higher (its largest move is B's 2.45 Å and its shortest new contact is B–Rh at 2.40 Å). Part of that comparison is only on the relaxation's coarser k-points."]}, "run_times": {"this_property": ["The learned potential PET-OMat, relaxations of a supercell with a vacancy (103 atoms, 2 defect positions): 87 s on 16 vCPUs (AMD EPYC).", "r²SCAN relaxation in a fixed cell, 4 runs (3×3×3 k-mesh): from 54 s (103 atoms, 3 steps) to 3.1 min (103 atoms, 4 steps) on 16 vCPUs (AMD EPYC), summing to 7.9 min.", "r²SCAN single point, 11 runs: from 13 s (26 atoms, 500 k-points) to 5.0 min (103 atoms, 5×5×5 k-mesh) on 16 vCPUs (AMD EPYC), summing to 27 min.", "r²SCAN single point (26 atoms, 108 k-points): 19 s on 4 vCPUs (AMD EPYC).", "Together these used 9.8 vCPU-hours.", "Its runs, timed or not, include those on the perfect crystal, but not any shared ones behind its element's energy."]}}